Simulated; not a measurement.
{"formula": "Sr2PtIn2", "space_group": "C2/m", "property": "surface energy and work function", "of": {"face": "(1 0 0)", "termination": "In, with Sr at 0.14 Å and In at 2.25 Å beneath it as cut"}, "method": {"name": "r²SCAN on a slab", "program": "dft", "known_error": "In our r²SCAN tests, work functions were 0.2 eV too low on average and up to 0.7 (37 faces of 16 crystals), and five elements' mean surface energies within 21% of measurement; compounds' are untested."}, "notes": ["The surface stress is rough: in our test on one face of a metal, it went from 0.8 to 1.9 N/m with the mesh and the thickness.", "The cut isn't flat, but goes round some atoms.", "The cut breaks 18.6 Sr–In (3.44 to 3.64 Å), 9.3 Sr–Sr (3.91 to 4.10 Å), 3.7 Sr–Pt (3.48 Å) and 1.9 In–In (3.04 Å) bonds per nm², for the two new faces together.", "The slab is bare and stoichiometric. A learned potential (PET-OMat) chose its cut and starting positions, from which r²SCAN relaxed it. A reconstruction may have been missed, and no other thickness was tried.", "The values leave out spin–orbit coupling."], "values": {"surface_energy_J_per_m2": 0.74, "work_function_eV": 3.18, "tensile_surface_stress_averaged_over_directions_N_per_m": -0.1, "outer_atoms_move_out_from_slab_middle_A": {"In": 0.13}}, "structure": {"cell": {"a": 11.931, "b": 4.449, "c": 12.098, "beta": 113.84}, "sites": [["Sr", "4i", 0.0092, 0, 0.1649], ["Sr", "4i", 0.1927, 0, 0.6228], ["Pt", "4i", 0.3057, 0, 0.1762], ["In", "4i", 0.3161, 0, 0.9444], ["In", "4i", 0.4778, 0, 0.6152]], "relaxed_in": "r²SCAN", "starting_structure": "a calculated one from the Alexandria database", "slab": {"atoms": 30, "thickness_A": 16.4, "surface_cell": {"a": 4.45, "b": 12.1, "gamma": 90.0}}}, "ground_state": {"method": "r²SCAN", "program": "dft", "energy_above_hull_meV_per_atom": 35, "magnetic_order": "none"}, "run_times": {"this_property": ["The learned potential PET-OMat, first guess at the structure, which DFT may not use (10 atoms): 8 s on 4 vCPUs (AMD EPYC).", "The learned potential PET-OMat, screening and relaxations of candidate slabs, 3 runs (at most 112 atoms): from 54 s (1 face) to 2.6 min (14 faces) on 16 vCPUs, summing to 4.5 min.", "r²SCAN relaxation in a fixed cell, 4 runs (cell with vacuum): from 15 s (10 atoms, 81 k-points, 4 steps) to 2.3 min (30 atoms, 36 k-points, 5 steps) on 16 vCPUs (Intel Xeon), summing to 4.2 min.", "r²SCAN single point, 7 runs: from 19 s (10 atoms, 169 k-points, cell with vacuum) to 70 s (10 atoms, 780 k-points) on 16 vCPUs, summing to 5.0 min.", "Together these used 3.7 vCPU-hours.", "These runs were for 4 cuts of its faces together."]}}